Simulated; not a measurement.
{"formula": "Ga2S3", "space_group": "C2/m", "property": "Bader charges", "method": {"name": "r²SCAN+rVV10, with Bader's analysis of the density", "program": "our DFT code", "known_error": "In our tests on over 100 crystals, our DFT code's and VASP's mean charges of an element differed by 0.01 e in the median, and by about 0.3 e at most, in perchlorates, where our DFT code's match a calculation with all the electrons."}, "notes": ["Sites are numbered by element in the order of the structure's list, and are given only where an element's atoms differ by 0.05 e or more.", "A Bader charge is not an oxidation state: in a salt it's usually smaller, and in an alloy it also counts how the atoms share the space.", "Our own script averages the atoms' charges, and gives any maximum of the density on a bond between two like atoms of a non-metal or metalloid to those atoms.", "The remaining notes are on the crystal's structure and ground state.", "The gap in r²SCAN+rVV10 is typically 20 to 30% too narrow, by our tests."], "caution": "The crystal's structure or ground state is in some doubt; see the notes after the results.", "structure": {"cell": {"a": 13.397, "b": 3.691, "c": 9.17, "beta": 97.53}, "sites": [["Ga", "4i", 0.1108, 0, 0.3292], ["Ga", "4i", 0.3609, 0, 0.2702], ["S", "4i", 0.0508, 0, 0.7975], ["S", "4i", 0.2067, 0, 0.1516], ["S", "4i", 0.3648, 0, 0.5232]], "relaxed_in": "r²SCAN+rVV10", "starting_structure": "a calculated one from the Alexandria database"}, "values": {"mean_charges_e": {"Ga": 1.33, "S": -0.89}, "charges_of_unlike_sites_e": {"S1": -0.88, "S2": -0.82, "S3": -0.97}, "mean_basin_volumes_Å3": {"Ga": 12.4, "S": 28.8}}, "ground_state": {"method": "r²SCAN+rVV10", "program": "our DFT code", "energy_above_hull_meV_per_atom": 53, "magnetic_order": "none"}, "notes_on_the_results": {"notes": ["The remaining notes are on the crystal's structure and ground state.", "The crystal lies 53 meV per atom above another structure of this formula, a measured one (COD 8101056) in space group Cc."]}, "run_times": {"this_property": ["Our DFT code, r²SCAN+rVV10 single point with Bader charges (10 atoms, 180 k-points): 8 s on 16 vCPUs (AMD EPYC)."]}}